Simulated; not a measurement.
{"formula": "Ca2TiWO6", "space_group": "P-1", "property": "band gap and magnetic moments under pressure", "method": {"name": "r²SCAN+U (U = 1.4 eV on Ti and 3 eV on W), from cells of slightly less and more volume with the shape and atoms relaxed, at 0 K", "program": "dft", "known_error": "In our tests of r²SCAN on nine mostly stiff crystals without moments, the gap's dE/d ln V was on average 1.0 eV from the measured one and its dE/dP 7 meV per GPa, though a soft crystal's error per GPa can be many times that, and those tests say nothing of a magnet's slopes."}, "notes": ["The slopes leave out spin–orbit coupling, which can change them.", "The remaining notes are on the crystal's structure and ground state.", "The gap in r²SCAN+U may be too narrow, but a U on Mo or W can also open a gap in a crystal that is really a metal.", "The magnetic orders were compared without spin–orbit coupling, which is strong on W, and can change which is lowest.", "r²SCAN+U can choose the wrong magnetic order, or give one to a crystal that really has none.", "With a U, an order of the d orbitals can distort a crystal far more than it really does."], "caution": "Some of these results are doubtful; see the notes after them.", "structure": {"cell": {"a": 5.436, "b": 5.454, "c": 5.48, "alpha": 118.98, "beta": 119.63, "gamma": 90.34}, "sites": [["Ca", "2i", 0.2447, 0.7659, 0.5108], ["Ti", "1a", 0, 0, 0], ["W", "1e", 0.5, 0.5, 0], ["O", "2i", 0.1947, 0.1934, 0.4855], ["O", "2i", 0.2358, 0.3419, 0.0829], ["O", "2i", 0.3088, 0.8128, 0.0084]], "relaxed_in": "r²SCAN+U (U = 1.4 eV on Ti and 3 eV on W)", "starting_structure": "a calculated one from the Alexandria database"}, "values": {"gap_slope_with_pressure_meV_per_GPa": null, "gap_slope_with_log_volume_eV": null, "least_direct_gap_slope_with_log_volume_eV": null, "log_moment_slope_with_log_volume": 0.4, "hydrostatic_bulk_modulus_GPa": 181}, "ground_state": {"method": "r²SCAN+U", "program": "dft", "energy_above_hull_meV_per_atom": 70, "band_gap_eV": 0.6, "band_gap_with_spin_orbit_eV": 0.57, "magnetic_order": "antiferromagnetic"}, "notes_on_the_results": {"notes": ["With 2% less and more volume (steps of 0.02 in ln V), and the shape and atoms relaxed, in the same magnetic order, the pressure changes by +3.77 and −3.48 GPa, which is a bulk modulus of 181 GPa. Each 1% of volume changes a by 0.34%, b by 0.31% and c by 0.39%, and the angles too.", "The r²SCAN+U gap changes by −22 meV when squeezed and by +31 meV when stretched. Those make no single slope. The squeezed side alone gives a dE/d ln V of 1.11 eV and the stretched side 1.56, and neither counts as a result.", "The least direct gap changes by +113 meV when squeezed and by −65 meV when stretched. Those make no single slope. The squeezed side alone gives a dE/d ln V of −5.64 eV and the stretched side −3.23, and neither counts as a result.", "The integral of the spin density's size, which is 0.19 μB per atom, changes by −0.78% when squeezed and by +0.80% when stretched, so d ln m/d ln V is 0.40.", "The remaining notes are on the crystal's structure and ground state.", "The crystal's relaxation began in space group C2/m with 10 atoms in the primitive cell, and didn't keep that symmetry.", "Another structure of this formula, one from the Materials Project in space group P2_1/c, lies 19 meV per atom below the crystal.", "The lowest calculated mixture of competing phases rests on the fitted energy of W, with which that metal's compounds are usually off by 0.1 eV for each of its atoms, and seldom by over 0.3. Alloys and other metal-rich compounds of W are left out in r²SCAN+U, and one of them might lower the mixture."]}, "run_times": {"this_property": ["r²SCAN+U relaxation in a fixed cell, 11 runs (20 atoms, 168 k-points, spin-polarised): from 45 s (1 step) to 4.2 min (5 steps) on 16 vCPUs (Intel Xeon), summing to 28 min.", "r²SCAN+U single point with band energies, 3 runs (20 atoms, 168 k-points, spin-polarised): from 59 s (bands at 95 k-points) to 74 s (bands at 63 k-points) on 16 vCPUs (Intel Xeon), summing to 3.3 min.", "Together these used 8.3 vCPU-hours."]}}